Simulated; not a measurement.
{"formula": "V5W6Mo", "space_group": "Immm", "property": "orbital make-up of the electronic states", "method": {"name": "r²SCAN, with Löwdin's projections of the states", "program": "our DFT code", "known_error": "In our tests on 61 crystals, our DFT code and VASP agreed within 0.05 eV on a centre and 1 point on a share nine times in ten, but another choice of orbitals often changes a share by 10 to 60% of itself, and typically moves a centre by 0.1 eV, or by 0.3 for an early metal's d and 0.7 for a metal's p."}, "notes": ["Our DFT code projects the states on free atoms' orbitals, made orthogonal by Löwdin's method, and our own script averages over energy, so counts and shares are approximate.", "A shell's centre is the mean energy of the middle 80% of its filled states, over all its element's atoms, and its marks are the means around their 10% and 90% points. Its count includes its share of the bonds, so a formally empty shell has one too.", "Energies are from the Fermi level, and states are counted down to −17 eV. A shell may have gaps between its marks, so its centre is a mean and needn't be a level. Weight in a distant band can pull a mark far out, and the centre too.", "Densities of states are of both spins, and are converged to about 5%, except beside narrow peaks and in dips. Those at the Fermi level are averaged over about 0.1 eV, so beside a steep edge they take in its tail.", "The rest of the states lies in shells that aren't named, such as most elements' outer s, or in no orbital, as between the atoms. Most metals' empty p shells aren't projected on, so their neighbours' counts and shares take in part of that weight.", "These states are calculated without spin–orbit coupling, which would split W 5d."], "values": {"filled_shells": {"V 3d": {"electrons_per_atom": 3.9, "centre_eV": -1.64, "lower_mark_eV": -3.8, "upper_mark_eV": -0.4}, "W 5d": {"electrons_per_atom": 5.0, "centre_eV": -2.28, "lower_mark_eV": -4.2, "upper_mark_eV": -0.6}, "Mo 4d": {"electrons_per_atom": 5.3, "centre_eV": -2.75, "lower_mark_eV": -4.6, "upper_mark_eV": -0.9}}, "states_at_the_fermi_level_per_eV_per_atom": 0.57, "mean_states_per_eV_per_atom_in_ranges_from_the_fermi_level": {"−1.5 to 0 eV": 1.31, "−0.3 to 0 eV": 0.87, "0 to 0.3 eV": 0.46, "0 to 1.5 eV": 0.49}, "shares_at_the_fermi_level_percent": {"V 3d": 42, "W 5d": 34, "Mo 4d": 4, "the rest": 20}, "states_at_the_fermi_level_per_eV_per_atom_of_its_element": {"V 3d": 0.58, "W 5d": 0.39, "Mo 4d": 0.27}}, "structure": {"cell": {"a": 4.359, "b": 6.167, "c": 13.067}, "sites": [["V", "2a", 0, 0, 0], ["V", "4i", 0, 0, 0.3323], ["V", "4j", 0.5, 0, 0.1668], ["W", "4h", 0, 0.2529, 0.5], ["W", "8l", 0, 0.2485, 0.1677], ["Mo", "2d", 0.5, 0, 0.5]], "relaxed_in": "r²SCAN", "starting_structure": "a calculated one from the Alexandria database"}, "ground_state": {"method": "r²SCAN", "program": "our DFT code", "energy_above_hull_meV_per_atom": 12, "magnetic_order": "none"}, "notes_on_the_results": {"notes": ["Within 1.5 eV of the Fermi level the density of states, per eV and atom and averaged over about 0.1 eV, is highest (1.72) at −0.75 eV. It stays above half of that from −2.63 to −0.12 eV, which reaches beyond those 1.5 eV. Within 1.5 eV of the Fermi level it is lowest (0.39) at +0.55 eV."]}, "run_times": {"this_property": ["Our DFT code, r²SCAN single point with density of states (12 atoms, 9×9×9 k-mesh, 16×16×16 k-mesh for the density of states): 77 s on 16 vCPUs (AMD EPYC)."]}}